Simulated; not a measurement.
{"formula": "Rb2Ca2BiAs", "space_group": "P4mm", "property": "spin–orbit splittings at the band edges", "method": {"name": "r²SCAN with spin–orbit coupling", "program": "dft", "known_error": "In our tests on 11 semiconductors with no atom heavier than tellurium, r²SCAN's split-off energies were typically 5% under the measured ones (in Carrier and Wei, arXiv:cond-mat/0403409), while its gaps are usually too narrow, and its spin splittings have had only one test against measurement (Sakano et al., arXiv:1205.3005)."}, "notes": ["The bands, and so the gap, were made self-consistent with spin–orbit coupling, with no atom moved.", "The remaining notes are on the crystal's structure and ground state.", "Without spin–orbit coupling, the gap in r²SCAN+rVV10 of a compound of Pb, Bi or Po can be far wider than the real one, as it is in PbTe and Bi₂Te₃.", "With spin–orbit coupling a gap in r²SCAN+rVV10 is usually too narrow, so it needn't be nearer the real one than the gap without."], "structure": {"cell": {"a": 5.258, "c": 8.273}, "sites": [["Rb", "1a", 0, 0, 0], ["Rb", "1b", 0.5, 0.5, 0.2625], ["Ca", "2c", 0.5, 0, 0.6516], ["Bi", "1a", 0, 0, 0.4351], ["As", "1b", 0.5, 0.5, 0.8214]], "relaxed_in": "r²SCAN+rVV10", "starting_structure": "a calculated one from the Open Quantum Materials Database"}, "values": {"r²SCAN_gap_without_the_coupling_eV": 1.58, "r²SCAN_gap_with_the_coupling_eV": 1.16, "valence_top_at": "Z", "conduction_bottom_at": "Γ", "valence_spin_splitting_meV": 0, "valence_spin_splitting_coefficient_α_eV_Å": "under 0.05", "conduction_spin_splitting_meV": 0, "conduction_spin_splitting_coefficient_α_eV_Å": 0.18}, "ground_state": {"method": "r²SCAN+rVV10", "program": "dft", "energy_above_hull_meV_per_atom": 14, "magnetic_order": "none"}, "notes_on_the_results": {"notes": ["Without the coupling, neither edge is a threefold level that lies clear of the other bands, so no split-off energy is given.", "Spins at the valence edge: the band's two branches lie within 1 meV of each other. Near Z they have no splitting that is linear in k, or one with a coefficient under 0.05 eV Å. The fit gives about 0.006, which is too small to be resolved here.", "Spins at the conduction edge: the band's two branches lie within 1 meV of each other. Near Γ they part by 2αk, with a linear coefficient α of 0.18 eV Å across [0 0 1] and next to nothing along it. The spins circle round the point at right angles to k, in Rashba's pattern. Their component along any one axis makes up at most 50% of their squared length, with each direction of k weighted by its splitting squared. Rashba's pattern makes up 100% of the spins' squared length, with the same weights."]}, "run_times": {"this_property": ["r²SCAN single point, 2 runs (6 atoms): 7 s (150 k-points) and 9 s (36 k-points) on 4 vCPUs (Intel Xeon).", "r²SCAN single point with band energies, 2 runs (6 atoms, 36 k-points): 6 s (bands at 12 k-points) and 12 s (bands at 46 k-points) on 4 vCPUs (Intel Xeon).", "r²SCAN+SOC single point with band energies (6 atoms, 36 k-points, with a search for the band edges over many further k-points): 13 s on 16 vCPUs (Intel Xeon).", "Together these used 5.7 vCPU-minutes."]}}